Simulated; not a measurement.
{"formula": "Ti4Sb2N", "space_group": "I4/mmm", "property": "Bader charges", "method": {"name": "r²SCAN, with Bader's analysis of the density", "program": "our DFT code", "known_error": "In our tests on over 100 crystals, our DFT code's and VASP's mean charges of an element differed by 0.01 e in the median, and by about 0.3 e at most, in perchlorates, where our DFT code's match a calculation with all the electrons."}, "notes": ["A Bader charge is not an oxidation state: in a salt it's usually smaller, and in an alloy it also counts how the atoms share the space.", "Our own script averages the atoms' charges, and gives any maximum of the density on a bond between two like atoms of a non-metal or metalloid to those atoms.", "Electrons between the atoms, as in an electride, count as an atom's unless the density has a maximum there.", "The values leave out spin–orbit coupling.", "The remaining notes are on the crystal's structure and ground state.", "r²SCAN can give a metal moments that are too large, or that the real one lacks, and can choose the wrong order."], "caution": "The crystal's structure or ground state is in some doubt; see the notes after the results.", "structure": {"cell": {"a": 4.15, "c": 14.021}, "sites": [["Ti", "4c", 0, 0.5, 0], ["Ti", "4e", 0, 0, 0.1493], ["Sb", "4e", 0, 0, 0.3532], ["N", "2a", 0, 0, 0]], "relaxed_in": "r²SCAN", "starting_structure": "a calculated one from the Alexandria database"}, "values": {"mean_charges_e": {"Ti": 1.26, "Sb": -1.55, "N": -1.94}, "mean_basin_volumes_Å3": {"Ti": 11.4, "Sb": 32.1, "N": 11.2}}, "ground_state": {"method": "r²SCAN", "program": "our DFT code", "energy_above_hull_meV_per_atom": 59, "magnetic_order": "ferrimagnetic", "kind_of_order_is_decided_in_this_method": false}, "notes_on_the_results": {"notes": ["The remaining notes are on the crystal's structure and ground state.", "The magnetic order is undecided, since the runs disagree on how the lowest states rank."]}, "run_times": {"this_property": ["Our DFT code, r²SCAN single point with Bader charges (14 atoms, 400 k-points, spin-polarised): 65 s on 16 vCPUs (AMD EPYC)."]}}